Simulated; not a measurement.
{"step": "Si2H6* → 2 SiH3*", "covered_by": "CO*, 12 in the cell, or 9.7 a nm²", "face": "tetragonal MoSi₂(112)", "about": "Part of a network of reactions for the thermal atomic layer deposition of MoSi2 on itself. The slab was cut from the crystal at rev-vdW-DF2's lattice (a = 3.215, c = 7.867 Å), and is 8.3 Å thick, with its lowest 57% of atoms held and Si outermost. In rev-vdW-DF2 it had the lowest surface energy of 19 endings of 9 low-index faces that aren't polar, each in its smallest cell, at chemical potentials midway between those of the film's equilibria with its two neighbouring solids. In rev-vdW-DF2's tests of this slab with Cl, CO and an adatom, a finer k-mesh than the energies' moved an energy of adsorption by up to 0.02 eV (1.8%), a wider cell (where the site was the same) by 0.03 eV (2.3%), and more held layers by 0.09 eV (7.4%), where the percentages are of those energies' mean size. Its outer atoms shift off their symmetric places, in patterns that lie within 0.02 eV a cell of one another. The film is taken to be this form of the crystal, though it may grow in another, or be amorphous.", "method": "Plane-wave PAW DFT in our DFT code. rev-vdW-DF2 made the structures and vibrations, from starts that learned potentials proposed, and r²SCAN+rVV10, optB88-vdW and RPBE are single points on those structures. optB88-vdW is close kin to rev-vdW-DF2, so their agreement shows little. RPBE has no dispersion, so it binds large fragments too weakly, to the slab and to each other. A star marks what is adsorbed. Energies are electronic, with no zero-point energy unless they say so. PET-MAD ran with D3 dispersion. The slab is Mo24Si60, with its lowest 48 atoms held, in a cell of 1.24 nm² by 27.5 Å, with a dipole correction. Its k-mesh is 2×2 shifted for structures and 3×3 for energies, which are extrapolated from a Gaussian smearing of 0.2 eV. Each energy had a search for lower electronic states. rev-vdW-DF2's also tested for a magnet, and the other methods have spin only where it found one. In a bond or a structure the slab's atoms are marked (s) and the layer's (l), and z is from the slab's highest atom under the layer alone. Atoms count as bonded within 1.22 times the sum of their covalent radii plus 0.1 Å, and hollows of different stacking aren't told apart. Wavenumbers are with the slab held still, so by the reduced mass the stretch of a bond to one of its atoms is too low, by up to about half where that atom is much the lighter. The layer is held still too, so the stretch of a heavy atom's bond to one of its light atoms can be several times too low. The layer's copies are spectators, and whatever the equation names is added to them. Every structure has that same count, which stay whole on the slab but are arranged anew, and its energy is taken against the layer alone, as its own search arranged it, which needn't be the lowest way. What is added can squeeze the spectators into the rest of a small cell, which can cost more than on a wide face at this coverage. Only a metal atom that is added, bare or in a complex, may bond to spectators, and not if one of its ligands is their like. Any other bond to one counts as another species, and so as another step. Whether such a layer would form, or last at a process's temperature, isn't tested here. Each reactant and product is at its lowest found, in a cell of its own with the whole layer. But Si2H6* was sought by landing the free molecule, so a lower form may lie behind a barrier. A path may pass through such a form, and the values still count from the given one.", "the_layer_alone_in_rev-vdW-DF2": {"copies_by_their_bonds": {"C to 2 Si": 5, "C to 1 Mo": 3, "C to 1 Mo and 1 Si": 2, "C to 2 Si; O to 1 Si": 1, "C to 1 Si": 1}, "it_rebuilds_the_face": "It moves atoms of the slab by up to about 1.7 Å."}, "search": "The learned potential PET-MAD began 36 scans and 80 guesses with the bonds half made, tried tops in 144 further arrangements of the spectators, and refined the lowest.", "known_errors": ["Against 15 barriers of small molecules on Ru, Rh, Ir and NiAl, derived from measurements (three are those of functionals that match molecular beams, one of them RPBE), the mean absolute error was 0.41 eV (46% of the mean size) in rev-vdW-DF2, 0.50 (55%) in r²SCAN+rVV10, 0.35 (39%) in optB88-vdW and 0.16 (18%) in RPBE. On average rev-vdW-DF2 put the 7 from the gas 0.56 eV (77%) too low, the 5 splittings on the surface 0.29 eV (31%) too low and the 3 recombinations 0.28 eV (22%) too high. In rev-vdW-DF2, 29 differences between them of over 0.2 eV (0.87 on average) were 58% off, and 86% had the right sign. So rev-vdW-DF2 missed our pass mark (0.2 eV and 25%, with differences under 50% off and 85% right in sign). RPBE met it. Trends between faces are barely tested. No measured case had a halogen, a precursor or a large ligand, or was on Mo or a silicide.", "That check is of clean faces. Among spectators only two values were checked, water's binding among O on Ru and CO's barrier to burning among O on Rh (with 0.44 of a layer, against the measured 0.5), and the mean absolute error was 0.18 eV (20% of the mean size) in rev-vdW-DF2, 0.33 (37%) in r²SCAN+rVV10, 0.18 (21%) in optB88-vdW and 0.27 (30%) in RPBE. These are too few for a pass.", "A lower arrangement may exist. A fragment that is no step's reactant has seldom had such a start.", "Of 161 random states and tops on covered faces, a search twice as long from another seed found one lower by over 0.1 eV for 29 (18%), by 1.12 eV at most, and only a higher one for 25. It found one for 1 of the 2 that had none.", "In 14 random cases with no spin in the narrower cells, VASP's r²SCAN+rVV10 gave the saddles' heights over their two ends within 0.008 eV of this program's on average (1.0% of their mean size), and 0.04 eV at worst."], "outcome": "Its barrier is unknown, which doesn't show that the step is slow. At the top that was found, a spectator had reacted or been pushed off, or an atom of the slab had left its site. That may mean that the layer leaves it no room or reacts with it, or only that the search failed.", "reaction_energy_eV": {"clean": {"rev-vdW-DF2": -1.29, "r²SCAN+rVV10": -1.45, "optB88-vdW": -1.28, "RPBE": -1.35}}, "doubts": ["Some of these results are doubtful; see the notes after them."], "notes_on_the_results": {"doubts": ["Si2H6*, with the layer, moves an atom of the slab by about 1.71 Å, so it doesn't simply lie on the face as that was cut.", "SiH3*, with the layer, moves an atom of the slab by about 1.7 Å, so it doesn't simply lie on the face as that was cut.", "In rev-vdW-DF2 3 of 4 starts of SiH3* didn't stay as they were. The lowest of those moved an atom of the surface by 2.6 Å, 1.02 eV below the given state, which may be short-lived."]}, "run_times": ["a search for a fragment's layers with the learned potential PET-MAD (128 atoms): 5,764 s on 16 vCPUs (AMD EPYC).", "anneals by molecular dynamics, and relaxations with a learned potential, and not DFT (108 atoms): 107 s on one shared H100.", "relaxations with a learned potential, and not DFT (108 atoms): 2 s on one shared H100.", "rev-vdW-DF2 relaxation of a slab in our DFT code, 4 runs (108 atoms): 135 to 242 s each on 16 vCPUs (AMD EPYC).", "rev-vdW-DF2 single point on a slab in our DFT code, with a search for lower electronic states, 4 runs (108 to 116 atoms): 24 to 604 s each on 16 vCPUs (AMD EPYC, Intel Xeon).", "a search for a fragment's poses with the learned potential PET-MAD (92 atoms): 175 s on 16 vCPUs (AMD EPYC).", "a search for a step's saddles with the learned potential PET-MAD, 2 runs (92 to 116 atoms): 747 to 4,077 s each on 16 vCPUs (AMD EPYC).", "a search for a fragment's poses among spectators with the learned potential PET-MAD (116 atoms): 906 s on 16 vCPUs (Intel Xeon).", "rev-vdW-DF2 search for a saddle and its ends in our DFT code, with the learned potential PET-MAD choosing the steps (116 atoms): 848 s on 16 vCPUs (AMD EPYC).", "r²SCAN+rVV10 single point on a slab in our DFT code, with a search for lower electronic states, 2 runs (108 to 116 atoms): 128 to 394 s each on 16 vCPUs (AMD EPYC, Intel Xeon).", "optB88-vdW single point on a slab in our DFT code, with a search for lower electronic states, 2 runs (108 to 116 atoms): 44 to 88 s each on 16 vCPUs (AMD EPYC, Intel Xeon).", "RPBE single point on a slab in our DFT code, with a search for lower electronic states, 2 runs (108 to 116 atoms): 45 to 164 s each on 16 vCPUs (AMD EPYC, Intel Xeon).", "rev-vdW-DF2 force constants of an adsorbate by finite differences in our DFT code, 2 runs (116 atoms): 316 to 425 s each on 16 vCPUs (AMD EPYC, Intel Xeon)."]}